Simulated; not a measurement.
{"formula": "LiFe2I2Br6", "space_group": "P-1", "property": "band gap", "method": {"name": "HSE06, without phonons or spin–orbit coupling, but for the values that name the coupling", "program": "dft", "known_error": "In our tests on 44 magnetic insulators of 3d metals, HSE06 missed the measured gap, mostly an edge of absorption, by 0.7 eV on average, and was usually too wide."}, "notes": ["Whether the gap is direct is judged in the zone of the magnetic cell, which is twice as large as the crystal's primitive cell and folds its bands.", "HSE06 can hold up moments and open a false gap in a compound that is really a metal, as many with one d electron or a mixed valence are.", "That is with the moments along c, and is only an estimate, since a magnet's band edges may be other states in the two methods.", "The remaining notes are on the crystal's structure and ground state.", "r²SCAN+U+rVV10 can choose the wrong magnetic order, or give one to a crystal that really has none."], "caution": "The crystal's structure or ground state is in some doubt; see the notes after the results.", "structure": {"cell": {"a": 6.636, "b": 6.645, "c": 9.805, "alpha": 90.75, "beta": 91.72, "gamma": 119.94}, "sites": [["Li", "1a", 0, 0, 0], ["Fe", "2i", 0.3546, 0.6784, 0.2297], ["I", "2i", 0.3821, 0.6592, 0.4956], ["Br", "2i", 0.0114, 0.6815, 0.1758], ["Br", "2i", 0.313, 0.9806, 0.831], ["Br", "2i", 0.3478, 0.3406, 0.1532]], "relaxed_in": "r²SCAN+U+rVV10 (U = 2.5 eV on Fe)", "starting_structure": "a calculated one from the Alexandria database"}, "values": {"band_gap_eV": 1.13, "gap_type": "indirect", "least_direct_gap_eV": 1.49, "band_gap_with_spin_orbit_eV": 1.03, "sizes_of_the_largest_moments_within_atomic_spheres_μB": {"Fe": 3.88, "I": 0.16, "Br": 0.14}}, "ground_state": {"method": "r²SCAN+U+rVV10", "program": "dft", "energy_above_hull_meV_per_atom": 138, "band_gap_eV": 0.6, "band_gap_with_spin_orbit_eV": 0.5, "magnetic_order": "antiferromagnetic"}, "notes_on_the_results": {"notes": ["The gap with spin–orbit coupling is HSE06's, less the 0.10 eV that the coupling takes from the gap in r²SCAN+U+rVV10 on this structure.", "The remaining notes are on the crystal's structure and ground state.", "The crystal's relaxation began in space group P-3 with 11 atoms in the primitive cell, and didn't keep that symmetry.", "The pattern of the opposed spins is in doubt, since the order that was lowest in rougher runs seems to lack a change of structure by which the ground state gained.", "Against the structure on which the magnetic orders were first compared, the lowest one's relaxation strains the crystal by up to 2.6% and shifts atoms by up to 0.35 Å."]}, "run_times": {"this_property": ["HSE06 single point with band energies (22 atoms, 12 k-points, bands at 6 k-points, spin-polarised): 35 s on 32 vCPUs (AMD EPYC)."]}}